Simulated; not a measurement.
{"formula": "BaBi2Sb", "space_group": "C2/m", "property": "electric field gradients and quadrupole couplings", "method": {"name": "r²SCAN+rVV10", "program": "dft", "known_error": "In our tests on 74 crystals, 83 quadrupole couplings of various elements lay typically 10% from the measured ones, and within 25% four times in five, though small ones can be far off."}, "notes": ["The gradients are for atoms at rest. Vzz is the tensor's principal value of largest size. A coupling is the size of eQVzz/h, for the isotope's tabulated quadrupole moment Q (Stone, IAEA, INDC(NDS)-0833, 2021, and for Bi arXiv:2503.19488). The gradients are calculated with harder PAW data than usual, which can change the gradients at elements other than Bi by about a tenth.", "Spin–orbit coupling is left out, which can move the gradients at and beside Bi and Sb. In our tests it moved some heavy elements' by next to nothing, and Bi's in Bi₂Se₃ by over half."], "caution": "Some of these results are doubtful; see the notes after them.", "values": {"sites": {"Ba": {"Vzz_1e21_V_per_m2": -7.2, "asymmetry": 0.64, "isotope": "137Ba", "quadrupole_coupling_size_MHz": 41.1, "highest_NQR_line_MHz": 21.9}, "Bi": {"Vzz_1e21_V_per_m2": -53.6, "asymmetry": 0.36, "Vzz_axis": "at 69° to its shortest bond (to Bi)", "isotope": "209Bi", "quadrupole_coupling_size_MHz": 547, "highest_NQR_line_MHz": 90.2}, "Sb": {"Vzz_1e21_V_per_m2": -46.0, "asymmetry": 0.17, "isotope": "121Sb", "quadrupole_coupling_size_MHz": 604, "highest_NQR_line_MHz": 180}}}, "structure": {"cell": {"a": 12.211, "b": 4.315, "c": 5.73, "beta": 112.19}, "sites": [["Ba", "2a", 0, 0, 0], ["Bi", "4i", 0.2123, 0, 0.6567], ["Sb", "2d", 0, 0.5, 0.5]], "relaxed_in": "r²SCAN+rVV10", "starting_structure": "a calculated one from the Alexandria database"}, "ground_state": {"method": "r²SCAN+rVV10", "program": "dft", "energy_above_hull_meV_per_atom": 76, "magnetic_order": "none"}, "notes_on_the_results": {"notes": ["By Löwdin's projections, Bi's p orbital along the axis of Vzz holds 1.23 electrons, and the two across it 0.97 each on average. These counts move charge from anions to cations, so they compare only between sites with like neighbours, and to about 0.03 electron. In our tests such counts followed large changes of a gradient, but not always those of about 10%.", "At Ba and Sb, a coarser mesh of k-points may change the gradient by up to a quarter, or by 0.04 × 10²¹ V/m² where it is small."]}, "run_times": {"this_property": ["r²SCAN+rVV10 single point with electric field gradients, 2 runs (4 atoms, 800 eV cutoff): 81 s (2,880 k-points) and 2.9 min (8,000 k-points) on 16 vCPUs (Intel Xeon).", "r²SCAN+rVV10 single point (4 atoms, 1,728 k-points): 26 s on 16 vCPUs (Intel Xeon).", "Together these used 74 vCPU-minutes."]}}